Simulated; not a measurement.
{"material": "amorphous SiO₂/largely crystalline HfO₂ with an oxide layer of 50% Lu and 50% Nd", "family": "dipole layers between amorphous silica and largely crystalline hafnia", "design": {"dopant": "Lu", "codopant": "Nd", "share": 50}, "added_cations_1e14_per_cm2": {"Lu": 3.63, "Nd": 3.63}, "method": "Learned potentials made this structure. NEP89 quenched the two films, and PET-MAD relaxed them, and then, with every mass set to 25 u, melted the middle of the stack at 5000 K, held it at 3200 K for 4.5 ps, cooled it to 1400 K in 9 ps and then to 100 K, and relaxed it. r²SCAN in our DFT code at 500 eV (PAW, Γ point, dipole correction) then relaxed it for up to 12 steps, towards 0.12 eV/Å. Atoms tagged 0 stayed where the potentials put them, and those tagged 2 moved as one body. The undoped stacks' and crystalline oxides' values were calculated beforehand in our DFT code, with the same PAW files. A threshold shift is the vacuum step of a blank, which is the same stack with a layer of HfO₂, less this stack's. The learned potential is poor for open 4f shells, so it melted La in place of Nd, and only the DFT relaxation tells the two apart. There Nd is trivalent, with its 4f electrons held in the core, so their levels are left out of the gap.", "check_against_measurements": "This method missed its check: for six elements, differences between mean shifts were 0.32 V off, where 0.25 was allowed and predicting no change gives 0.44. That supports a large change's direction, and not its size. The other quantities are unchecked. No measured shift was compared for Lu. No measured shift was compared for Nd.", "limits": "There is no silicon channel, gate metal or fixed charge, and the layer was put at the interface by hand. The potentials have no explicit long-range electrostatics. PET-MAD's energies favour large dipoles more than r²SCAN's do, so it probably exaggerates differences between layers. The slab's free faces can set its gap. The melt's height is fixed by an assumed volume for each oxide, which the added thickness mostly repeats.", "note": "This is one small glass. Its step scatters from glass to glass by 0.6 to 1.2 V, depending on the layer, so only the mean of many is a prediction. A state's shares are as our DFT code divides it among the atoms, and another division would give other shares.", "caution": "Some of these results are doubtful; see the notes after them.", "zero_of_the_shifts": "The blank only adds HfO₂ to HfO₂, which should shift nothing, yet its vacuum step lies 0.26 ± 0.05 V from that of the stack with no layer, for an unknown cause. So the zero of these shifts is unsure by about that much, and those from the blank were mostly more negative than the measured ones.", "threshold_shift_of_all_cells_V": {"mean": -0.295, "standard_error": 0.064, "cells": 128, "mean_from_the_stack_with_no_layer": -0.03}, "r2SCAN": {"vacuum_step_hafnia_less_silica_eV": -0.944, "slab_gap_eV": 4.414, "highest_filled_state_shares": {"O": 0.95, "Si": 0.0, "Hf": 0.05, "Nd": 0.0, "Lu": 0.01}, "lowest_empty_state_shares": {"O": 0.54, "Si": 0.03, "Hf": 0.21, "Nd": 0.19, "Lu": 0.02}, "threshold_shift_V": -0.962, "largest_force_left_eV_per_angstrom": 0.165, "dopants": {"Lu": {"effective_coordination_number": 5.37, "oxygen_bond_angstrom": 2.194, "share_of_its_oxygens_on_Si": 0.5, "share_of_its_oxygens_on_Hf": 0.55}, "Nd": {"effective_coordination_number": 4.67, "oxygen_bond_angstrom": 2.38, "share_of_its_oxygens_on_Si": 0.58, "share_of_its_oxygens_on_Hf": 0.42}}, "Si_O_Si_bridges": 41, "oxygens_on_one_Si": 14, "O_O_bonds": 0}, "structure_from_the_learned_potentials": {"cell_angstrom": [10.5, 10.5, 29.0], "elements": "O O O O O Si O Si O O O O Si O Si O Si O Si O O O O Si O Si Si Si O Si O O O Si O Si Si O Si Si O O Si O O Si O Si O O O O O O O Si Si O O O O Si O O O O O O Si O O Si O Hf O O O O Hf Hf O O Hf O O Hf O O Hf O Hf O O O O O Hf O Hf O O O O O O O Hf O O O Hf Hf Hf O O Hf O Hf Hf O O O Hf Hf Hf O O O O O O Hf Hf Hf O O Hf O O O O O O Hf O O Nd O O Lu O Lu Lu Nd Nd O Lu O O Nd O O O O", "tags": "00010111010101100110000000010110111000000010110111001100010111111011110112222121121122112121222212112222122121122112121222111122211211121111121211111111111111111111", "positions_angstrom": [[1.98, 3.914, 7.819], [7.871, 2.614, 7.936], [5.545, 5.747, 6.44], [6.977, 8.647, 12.612], [4.013, 0.08, 5.86], [0.083, 2.364, 13.679], [3.971, 4.02, 10.663], [1.477, 5.61, 11.542], [9.98, 6.447, 5.059], [5.86, 1.863, 15.279], [4.756, 4.007, 8.208], [7.475, 4.508, 11.879], [0.583, 4.335, 8.548], [7.17, 9.326, 9.98], [5.777, 9.01, 13.63], [0.914, 9.46, 8.798], [7.845, 2.907, 6.321], [2.176, 4.442, 12.447], [2.225, 10.254, 9.356], [8.814, 4.104, 5.8], [8.344, 1.584, 5.486], [6.611, 7.559, 8.118], [1.002, 4.284, 5.405], [5.262, 9.753, 6.476], [1.362, 9.98, 6.284], [8.335, 0.04, 6.008], [10.143, 5.045, 5.899], [8.062, 2.984, 12.059], [5.351, 8.254, 5.853], [7.022, 2.148, 16.392], [1.319, 1.729, 12.889], [2.798, 0.661, 8.112], [0.446, 6.377, 12.515], [7.908, 8.586, 11.273], [0.345, 3.379, 14.932], [9.176, 7.733, 5.697], [5.084, 4.227, 6.639], [10.095, 8.07, 6.994], [2.203, 3.553, 6.23], [0.196, 9.522, 7.349], [6.27, 3.27, 6.071], [4.989, 9.603, 8.063], [5.661, 1.645, 13.657], [9.394, 0.018, 7.263], [8.281, 2.355, 10.56], [4.552, 4.908, 9.484], [2.123, 1.965, 5.926], [3.558, 7.461, 10.094], [9.518, 3.154, 12.72], [5.944, 5.484, 10.146], [6.756, 10.362, 6.348], [8.835, 9.25, 5.079], [5.097, 7.973, 10.314], [4.655, 7.829, 13.68], [10.26, 2.956, 8.721], [2.582, 0.539, 6.513], [6.294, 7.138, 6.57], [2.928, 8.85, 9.74], [7.734, 7.048, 5.889], [2.777, 6.727, 11.336], [8.416, 4.713, 9.461], [7.513, 5.49, 10.558], [8.012, 6.973, 10.887], [3.698, 6.235, 9.027], [2.183, 0.65, 10.669], [10.331, 5.324, 7.501], [4.493, 2.591, 13.07], [0.949, 5.025, 10.041], [8.7, 3.113, 9.197], [5.324, 0.075, 13.324], [3.7, 4.014, 5.822], [5.952, 8.684, 9.105], [6.379, 10.073, 18.017], [1.745, 7.313, 22.414], [5.242, 0.63, 23.941], [10.494, 0.943, 22.115], [5.241, 3.437, 23.879], [1.718, 4.817, 19.978], [8.745, 2.063, 22.409], [5.064, 0.98, 18.688], [10.282, 8.489, 14.869], [1.742, 0.63, 23.936], [3.477, 3.726, 19.818], [6.184, 4.998, 14.258], [5.246, 8.69, 23.887], [5.245, 7.314, 22.418], [5.13, 10.122, 20.213], [7.116, 7.634, 18.341], [3.495, 9.978, 23.513], [3.564, 7.712, 18.126], [10.496, 9.98, 23.511], [6.208, 9.044, 15.224], [3.494, 0.944, 22.121], [8.745, 5.877, 23.939], [5.24, 5.876, 23.941], [6.998, 8.722, 21.936], [10.465, 3.7, 19.799], [10.494, 6.196, 22.119], [1.028, 8.802, 16.325], [10.321, 7.995, 18.074], [1.743, 5.876, 23.934], [3.494, 6.197, 22.119], [1.741, 3.437, 23.874], [6.994, 6.198, 22.126], [8.081, 0.939, 16.426], [3.488, 3.466, 21.924], [10.492, 4.726, 23.503], [5.323, 4.774, 20.004], [10.494, 8.717, 21.933], [8.702, 4.854, 19.978], [8.777, 6.306, 18.596], [3.49, 4.727, 23.505], [5.243, 2.062, 22.412], [8.688, 2.392, 20.266], [3.511, 5.183, 18.304], [6.996, 9.98, 23.517], [5.34, 2.273, 20.281], [1.743, 2.062, 22.405], [6.888, 9.067, 19.799], [1.747, 8.688, 23.882], [8.743, 3.438, 23.878], [10.489, 3.468, 21.92], [5.245, 6.269, 18.623], [6.978, 5.303, 16.006], [10.335, 8.99, 19.863], [1.57, 10.022, 19.873], [6.992, 3.471, 21.926], [6.994, 0.948, 22.127], [8.746, 8.689, 23.891], [10.497, 5.302, 18.208], [3.539, 2.38, 18.337], [6.992, 4.727, 23.51], [7.059, 3.548, 19.774], [3.406, 8.965, 19.769], [8.85, 7.492, 20.289], [8.749, 0.631, 23.938], [1.81, 6.262, 18.486], [1.732, 2.344, 20.323], [7.041, 5.07, 18.127], [8.586, 6.427, 16.174], [1.765, 7.51, 20.142], [3.503, 8.72, 21.931], [8.686, 9.974, 19.489], [8.745, 7.316, 22.419], [2.589, 9.25, 15.293], [6.439, 2.406, 17.899], [0.51, 9.79, 12.937], [5.208, 7.58, 20.212], [0.473, 0.126, 17.014], [2.874, 2.462, 11.689], [3.495, 10.298, 18.176], [9.943, 1.933, 16.364], [4.287, 8.196, 15.958], [8.059, 9.158, 16.627], [0.109, 5.855, 14.815], [9.944, 0.989, 14.295], [1.773, 1.153, 18.529], [1.591, 6.757, 16.378], [7.075, 2.059, 12.919], [4.696, 5.294, 12.78], [7.946, 3.438, 16.023], [0.194, 2.605, 18.166], [5.367, 6.4, 16.537], [9.32, 9.246, 11.632]]}, "structure_after_r2SCAN": {"cell_angstrom": [10.5, 10.5, 29.0], "elements": "O O O O O Si O Si O O O O Si O Si O Si O Si O O O O Si O Si Si Si O Si O O O Si O Si Si O Si Si O O Si O O Si O Si O O O O O O O Si Si O O O O Si O O O O O O Si O O Si O Hf O O O O Hf Hf O O Hf O O Hf O O Hf O Hf O O O O O Hf O Hf O O O O O O O Hf O O O Hf Hf Hf O O Hf O Hf Hf O O O Hf Hf Hf O O O O O O Hf Hf Hf O O Hf O O O O O O Hf O O Nd O O Lu O Lu Lu Nd Nd O Lu O O Nd O O O O", "tags": "00010111010101100110000000010110111000000010110111001100010111111011110112222121121122112121222212112222122121122112121222111122211211121111121211111111111111111111", "positions_angstrom": [[1.98, 3.914, 7.819], [7.871, 2.614, 7.936], [5.545, 5.747, 6.44], [7.062, 8.498, 12.531], [4.013, 0.08, 5.86], [-0.031, 2.243, 13.572], [3.856, 4.187, 10.654], [1.366, 5.676, 11.487], [9.98, 6.447, 5.059], [5.495, 1.593, 15.014], [4.756, 4.007, 8.208], [7.494, 4.485, 11.824], [0.583, 4.335, 8.548], [7.177, 9.317, 9.95], [5.742, 8.812, 13.406], [0.914, 9.46, 8.798], [7.845, 2.907, 6.321], [2.045, 4.543, 12.46], [2.188, 10.287, 9.351], [8.814, 4.104, 5.8], [8.344, 1.584, 5.486], [6.611, 7.559, 8.118], [1.002, 4.284, 5.405], [5.262, 9.753, 6.476], [1.362, 9.98, 6.284], [8.335, 0.04, 6.008], [10.143, 5.045, 5.899], [7.96, 2.925, 11.981], [5.351, 8.254, 5.853], [6.641, 1.79, 16.136], [1.305, 1.699, 12.911], [2.798, 0.661, 8.112], [0.258, 6.404, 12.378], [7.963, 8.528, 11.18], [0.049, 3.21, 14.88], [9.176, 7.733, 5.697], [5.084, 4.227, 6.639], [10.095, 8.07, 6.994], [2.203, 3.553, 6.23], [0.196, 9.522, 7.349], [6.27, 3.27, 6.071], [4.989, 9.603, 8.063], [5.505, 1.44, 13.37], [9.394, 0.018, 7.263], [8.216, 2.298, 10.495], [4.533, 4.968, 9.451], [2.123, 1.965, 5.926], [3.527, 7.51, 10.063], [9.446, 3.079, 12.612], [5.944, 5.491, 10.087], [6.756, 10.362, 6.348], [8.835, 9.25, 5.079], [5.078, 7.97, 10.302], [4.606, 7.66, 13.321], [10.26, 2.956, 8.721], [2.582, 0.539, 6.513], [6.294, 7.138, 6.57], [2.958, 8.946, 9.788], [7.734, 7.048, 5.889], [2.636, 6.789, 11.242], [8.413, 4.69, 9.419], [7.505, 5.465, 10.512], [8.06, 6.937, 10.761], [3.692, 6.305, 8.971], [2.017, 0.713, 10.618], [10.331, 5.324, 7.501], [4.334, 2.311, 12.735], [0.916, 5.012, 10.021], [8.699, 3.101, 9.188], [5.296, -0.144, 13.038], [3.7, 4.014, 5.822], [5.947, 8.68, 9.103], [5.729, 9.506, 17.569], [1.27, 6.868, 22.088], [4.767, 0.185, 23.616], [10.019, 0.498, 21.789], [4.766, 2.992, 23.554], [1.294, 4.386, 19.688], [8.27, 1.618, 22.083], [4.598, 0.56, 18.356], [10.046, 8.252, 14.666], [1.267, 0.185, 23.611], [3.03, 3.282, 19.499], [5.911, 4.623, 14.006], [4.771, 8.245, 23.562], [4.77, 6.869, 22.092], [4.656, 9.7, 19.878], [6.717, 7.229, 18.013], [3.02, 9.534, 23.187], [3.096, 7.282, 17.864], [10.021, 9.536, 23.185], [6.11, 8.794, 14.998], [3.019, 0.499, 21.796], [8.27, 5.432, 23.613], [4.765, 5.431, 23.615], [6.523, 8.277, 21.61], [10.007, 3.3, 19.503], [10.019, 5.751, 21.793], [0.796, 8.409, 16.123], [9.858, 7.619, 17.779], [1.268, 5.432, 23.609], [3.019, 5.752, 21.793], [1.266, 2.992, 23.548], [6.519, 5.753, 21.8], [7.679, 0.561, 16.145], [3.013, 3.022, 21.598], [10.017, 4.281, 23.178], [4.85, 4.345, 19.692], [10.019, 8.272, 21.607], [8.21, 4.438, 19.689], [8.325, 5.889, 18.309], [3.015, 4.282, 23.179], [4.768, 1.617, 22.086], [8.22, 1.961, 19.939], [3.063, 4.727, 17.958], [6.521, 9.535, 23.191], [4.855, 1.834, 19.961], [1.268, 1.617, 22.08], [6.387, 8.604, 19.468], [1.272, 8.243, 23.557], [8.268, 2.993, 23.552], [10.014, 3.023, 21.595], [4.764, 5.825, 18.287], [6.592, 5.006, 15.735], [9.851, 8.593, 19.547], [1.11, 9.598, 19.545], [6.517, 3.026, 21.6], [6.519, 0.503, 21.802], [8.271, 8.244, 23.565], [10.045, 4.896, 17.99], [3.1, 1.933, 18.003], [6.517, 4.282, 23.184], [6.596, 3.127, 19.468], [2.919, 8.539, 19.477], [8.39, 7.096, 19.983], [8.274, 0.186, 23.613], [1.368, 5.815, 18.19], [1.289, 1.905, 20.008], [6.552, 4.664, 17.827], [8.231, 6.083, 15.893], [1.288, 7.09, 19.834], [3.028, 8.275, 21.606], [8.164, 9.521, 19.017], [8.27, 6.871, 22.093], [2.379, 8.869, 15.107], [6.021, 1.948, 17.643], [0.448, 9.655, 12.915], [4.764, 7.141, 19.878], [0.006, -0.292, 16.735], [2.681, 2.531, 11.541], [3.04, 9.823, 17.783], [9.504, 1.629, 16.085], [4.223, 8.29, 16.053], [7.871, 8.819, 16.492], [-0.295, 5.616, 14.51], [9.78, 0.831, 14.045], [1.318, 0.738, 18.206], [1.089, 6.343, 16.144], [6.961, 1.969, 12.8], [4.355, 5.405, 12.744], [7.576, 3.091, 15.853], [-0.224, 2.208, 17.893], [4.982, 6.191, 16.225], [9.375, 9.194, 11.492]]}, "notes_on_the_results": {"known_limit": "Where our DFT code holds a lanthanide's 4f shell in the core, it uses pslibrary's PAW files with an added f projector. That projector was set by agreement with VASP, so a repeat in VASP isn't wholly independent. "}, "run_times": ["melt and quench of 2 cells with the learned potential PET-MAD, 64 runs (164 atoms): 2,451 to 6,297 s each on 4 vCPUs (AMD EPYC, Intel Xeon).", "r²SCAN relaxation in our DFT code, 128 runs (164 atoms): 128 to 1,250 s each on 16 vCPUs (AMD EPYC, Intel Xeon).", "HSE06 single point in our DFT code, 4 runs (164 atoms): 422 to 1,020 s each on 16 vCPUs (AMD EPYC, Intel Xeon)."]}